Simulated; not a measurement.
{"formula": "BaLu2O4", "space_group": "Pnma", "property": "effective masses", "method": {"name": "r²SCAN without spin–orbit coupling or phonons, as the bare bands' conductivity masses, averaged over each edge's carriers at 300 K", "program": "The DFT code and BoltzTraP2 26.3.1", "known_error": "In our tests against HSE06 with spin–orbit coupling, r²SCAN's mean masses were 8% off for the electrons of 12 semiconductors and 13% off for the holes of nine, which were mostly too light."}, "notes": ["A carrier's mass is the harmonic mean over directions.", "The distance to the next band is the least at one k-point, among the states within 0.1 eV of the edge.", "r²SCAN puts lutetium's filled 4f level too high, so it may form the valence top here or mix into it, where a real crystal's doesn't.", "The remaining notes are on the crystal's structure and ground state.", "The gap in r²SCAN is typically 20 to 30% too narrow, by our tests."], "caution": "The crystal's structure or ground state is in some doubt; see the notes after the results.", "values": {"electron_mass_mₑ": 0.6, "electron_masses_by_direction_mₑ": {"along b": 0.34, "along c": 0.89, "along a": 1.1}, "electron_density_of_states_mass_mₑ": 0.68, "effective_density_of_conduction_states_at_300_K_per_cm3": 1.4e+19, "conduction_bottom_at": "Γ", "distance_to_the_next_conduction_band_eV": 0.42, "hole_mass_mₑ": 2.8, "hole_masses_by_direction_mₑ": {"along b": 2.4, "along c": 2.9, "along a": 3.2}, "hole_density_of_states_mass_mₑ": 3.4, "effective_density_of_valence_states_at_300_K_per_cm3": 1.6e+20, "valence_top_at": "Γ", "distance_to_the_next_valence_band_eV": 0.0}, "structure": {"cell": {"a": 10.3, "b": 3.379, "c": 11.931}, "sites": [["Ba", "4c", 0.2464, 0.25, 0.1499], ["Lu", "4c", 0.0724, 0.25, 0.3897], ["Lu", "4c", 0.0781, 0.25, 0.8922], ["O", "4c", 0.07, 0.25, 0.5738], ["O", "4c", 0.2907, 0.25, 0.8461], ["O", "4c", 0.3865, 0.25, 0.5179], ["O", "4c", 0.4805, 0.25, 0.2825]], "relaxed_in": "r²SCAN", "starting_structure": "a calculated one from the Materials Project"}, "ground_state": {"method": "r²SCAN", "program": "dft", "energy_above_hull_meV_per_atom": 0, "magnetic_order": "none"}, "notes_on_the_results": {"notes": ["The remaining notes are on the crystal's structure and ground state.", "Learned potentials relaxed some other structures of this formula and put them higher, and DFT didn't calculate them, so one may still be lower."]}, "run_times": {"this_property": ["r²SCAN single point with band energies, 6 runs (28 atoms, 24 k-points): from 21 s (bands at 36 k-points) to 2.5 min (bands at 320 k-points) on 16 vCPUs, summing to 8.7 min.", "BoltzTraP2, band interpolation and Boltzmann transport (28 atoms, 12 bands, 524 irreducible k-points): 16 s on 4 vCPUs (Intel Xeon).", "Together these used 2.3 vCPU-hours."]}}